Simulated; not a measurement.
{"material": "amorphous LuTbO₃ on GaN", "family": "amorphous insulators on GaN and silicon carbide", "design": {"channel": "GaN", "host": "Tb", "guest": "Lu", "share": 0.5, "nitrogen": 0}, "what": "one periodic stack of amorphous LuTbO₃ and GaN(0001), with two interfaces", "formula": "Ga120Lu21Tb21H18N120O72", "method": "Quenched from the melt with the learned potential PET-MAD, and partly relaxed in r²SCAN (our DFT code) with the channel's inner planes held. The barriers use this stack's line-up, HSE06 edges for the channel, and dielectric-dependent PBE0 edges for the vibrating glass. The channel is two mirrored halves, whose backs are capped with hydrogen and face each other across a gap.", "check_against_measurements": {"summary": "Barriers for holes were compared with 18 photoemission values from three groups, mostly of simple oxides on GaN. A change of insulator within one group's values was 0.63 eV off, against 1.03 eV for predicting no change, but among the metal oxides alone it was hardly better than predicting no change. Barriers for electrons failed the same check (1.6 eV off, no better than no change), and oxynitrides, the interface's own dipole and the other properties are unchecked.", "properties": {"barrier for holes": {"bar": "missed, with an error in a change of 0.63 eV, where 0.5 was allowed and predicting no change gives 1.03", "least_change_taken_as_resolved": "0.65 eV"}}, "failed": {"barrier for electrons": "an error in a change of 1.63 eV, against a bar of 0.50 and 1.60 for predicting no change"}}, "known_limit": "Against 12 measured cases on GaN and SiC, ten of this method's conduction edges were within about 0.8 eV, as often high as low. MgO's was about 3 eV too low, and that of an oxide of Al and Ti 1.5 eV too high. So a change in the barrier for electrons between insulators was no better than predicting none. Where our DFT code holds a lanthanide's 4f shell in the core, it uses pslibrary's PAW files with an added f projector. That projector was set by agreement with VASP, so a repeat in VASP isn't wholly independent.", "caveats": ["The learned potential treated Tb as Y. DFT has Tb with its 4f shell in the core, so the edges leave out any 4f levels.", "By our own rule, a cell is partly crystallised if its cations' strongest Bragg peak is over half a perfect crystal's. Glassy ones have 0.15 to 0.4 of it, and some lie between.", "The hybrid's gaps of these glasses can miss those of real films by about 2 eV either way. Silica's is 9.9 eV against a measured 8.9 (Afanas'ev and Stesmans, 2000), and MgO's barriers on GaN are 2.3 eV for holes and 0.1 for electrons, against a measured 1.2 and 2.8 (Supardan and colleagues, 2019)."], "quench_ps": 13.8, "partly_crystallised": false, "strongest_bragg_peak_of_the_cations": 0.306, "barriers_ev": {"electrons": 0.756, "holes": 1.627}, "r2scan_gap_at_one_k_point_ev": 2.355, "largest_force_left_ev_angstrom": 0.511, "structure_from_learned_potential": {"lattice_angstrom": [[9.567, 5.524, 0.0], [-9.567, 5.524, 0.0], [0.0, 0.0, 45.537]], "sites_fractional": [["Ga", 0.0014, 0.5037, 0.6151], ["Ga", 0.1699, 0.8398, 0.615], ["Ga", 0.0031, 0.0065, 0.6157], ["Ga", 0.1611, 0.3353, 0.6159], ["Ga", 0.3418, 0.6716, 0.6165], ["Ga", 0.3348, 0.1732, 0.6161], ["Ga", 0.5015, 0.5036, 0.6153], ["Ga", 0.6729, 0.8372, 0.6166], ["Ga", 0.503, 0.0058, 0.6158], ["Ga", 0.6685, 0.3406, 0.6162], ["Ga", 0.8351, 0.6716, 0.6168], ["Ga", 0.8316, 0.1691, 0.6152], ["N", 0.173, 0.6726, 0.6026], ["N", 0.3362, 0.0059, 0.6022], ["N", 0.1686, 0.172, 0.6016], ["N", 0.3321, 0.5015, 0.6023], ["N", 0.506, 0.8398, 0.6024], ["N", 0.5014, 0.3372, 0.6018], ["N", 0.6692, 0.6695, 0.6019], ["N", 0.8355, 0.0036, 0.6017], ["N", 0.6665, 0.1723, 0.6017], ["N", 0.8356, 0.5067, 0.6019], ["N", 0.0014, 0.8371, 0.6024], ["N", 0.9976, 0.3362, 0.6014], ["Ga", 0.1679, 0.6674, 0.5593], ["Ga", 0.3341, 0.0011, 0.5591], ["Ga", 0.167, 0.1673, 0.559], ["Ga", 0.333, 0.5, 0.5592], ["Ga", 0.501, 0.8342, 0.5594], ["Ga", 0.5003, 0.3336, 0.5591], ["Ga", 0.6673, 0.6671, 0.5591], ["Ga", 0.8335, 0.0003, 0.5591], ["Ga", 0.6667, 0.1675, 0.5591], ["Ga", 0.8334, 0.501, 0.5592], ["Ga", 0.9996, 0.8335, 0.5592], ["Ga", 0.9997, 0.3335, 0.5588], ["N", 0.0, 0.5, 0.5451], ["N", 0.1667, 0.8333, 0.5451], ["N", 0.0, 0.0, 0.5451], ["N", 0.1667, 0.3333, 0.5451], ["N", 0.3333, 0.6667, 0.5451], ["N", 0.3333, 0.1667, 0.5451], ["N", 0.5, 0.5, 0.5451], ["N", 0.6667, 0.8333, 0.5451], ["N", 0.5, 0.0, 0.5451], ["N", 0.6667, 0.3333, 0.5451], ["N", 0.8333, 0.6667, 0.5451], ["N", 0.8333, 0.1667, 0.5451], ["Ga", 0.0, 0.5, 0.5021], ["Ga", 0.1667, 0.8333, 0.5021], ["Ga", 0.0, 0.0, 0.5021], ["Ga", 0.1667, 0.3333, 0.5021], ["Ga", 0.3333, 0.6667, 0.5021], ["Ga", 0.3333, 0.1667, 0.5021], ["Ga", 0.5, 0.5, 0.5021], ["Ga", 0.6667, 0.8333, 0.5021], ["Ga", 0.5, 0.0, 0.5021], ["Ga", 0.6667, 0.3333, 0.5021], ["Ga", 0.8333, 0.6667, 0.5021], ["Ga", 0.8333, 0.1667, 0.5021], ["N", 0.1667, 0.6667, 0.488], ["N", 0.3333, 1.0, 0.488], ["N", 0.1667, 0.1667, 0.488], ["N", 0.3333, 0.5, 0.488], ["N", 0.5, 0.8333, 0.488], ["N", 0.5, 0.3333, 0.488], ["N", 0.6667, 0.6667, 0.488], ["N", 0.8333, 1.0, 0.488], ["N", 0.6667, 0.1667, 0.488], ["N", 0.8333, 0.5, 0.488], ["N", 0.0, 0.8333, 0.488], ["N", 1.0, 0.3333, 0.488], ["Ga", 0.1667, 0.6667, 0.445], ["Ga", 0.3333, 1.0, 0.445], ["Ga", 0.1667, 0.1667, 0.445], ["Ga", 0.3333, 0.5, 0.445], ["Ga", 0.5, 0.8333, 0.445], ["Ga", 0.5, 0.3333, 0.445], ["Ga", 0.6667, 0.6667, 0.445], ["Ga", 0.8333, 1.0, 0.445], ["Ga", 0.6667, 0.1667, 0.445], ["Ga", 0.8333, 0.5, 0.445], ["Ga", 0.0, 0.8333, 0.445], ["Ga", 1.0, 0.3333, 0.445], ["N", 0.0, 0.5, 0.431], ["N", 0.1667, 0.8333, 0.431], ["N", 0.0, 0.0, 0.431], ["N", 0.1667, 0.3333, 0.431], ["N", 0.3333, 0.6667, 0.431], ["N", 0.3333, 0.1667, 0.431], ["N", 0.5, 0.5, 0.431], ["N", 0.6667, 0.8333, 0.431], ["N", 0.5, 0.0, 0.431], ["N", 0.6667, 0.3333, 0.431], ["N", 0.8333, 0.6667, 0.431], ["N", 0.8333, 0.1667, 0.431], ["Ga", 0.0, 0.5, 0.388], ["Ga", 0.1667, 0.8333, 0.388], ["Ga", 0.0, 0.0, 0.388], ["Ga", 0.1667, 0.3333, 0.388], ["Ga", 0.3333, 0.6667, 0.388], ["Ga", 0.3333, 0.1667, 0.388], ["Ga", 0.5, 0.5, 0.388], ["Ga", 0.6667, 0.8333, 0.388], ["Ga", 0.5, 0.0, 0.388], ["Ga", 0.6667, 0.3333, 0.388], ["Ga", 0.8333, 0.6667, 0.388], ["Ga", 0.8333, 0.1667, 0.388], ["N", 0.1667, 0.6667, 0.374], ["N", 0.3333, 1.0, 0.374], ["N", 0.1667, 0.1667, 0.374], ["N", 0.3333, 0.5, 0.374], ["N", 0.5, 0.8333, 0.374], ["N", 0.5, 0.3333, 0.374], ["N", 0.6667, 0.6667, 0.374], ["N", 0.8333, 1.0, 0.374], ["N", 0.6667, 0.1667, 0.374], ["N", 0.8333, 0.5, 0.374], ["N", 0.0, 0.8333, 0.374], ["N", 1.0, 0.3333, 0.374], ["H", 0.3333, 1.0, 0.3516], ["H", 0.1667, 0.1667, 0.3516], ["H", 0.3333, 0.5, 0.3516], ["H", 0.5, 0.8333, 0.3516], ["H", 0.6667, 0.6667, 0.3516], ["H", 0.6667, 0.1667, 0.3516], ["H", 0.8333, 0.5, 0.3516], ["H", 0.0, 0.8333, 0.3516], ["H", 1.0, 0.3333, 0.3516], ["Ga", 0.0015, 0.4984, 0.9997], ["Ga", 0.1637, 0.8336, 0.9997], ["Ga", 0.9956, 0.9983, 0.0003], ["Ga", 0.1626, 0.3282, 0.0013], ["Ga", 0.3299, 0.6625, 0.9988], ["Ga", 0.3279, 0.1598, 0.0021], ["Ga", 0.4988, 0.4969, 0.0006], ["Ga", 0.6669, 0.8301, 0.9995], ["Ga", 0.4949, 0.9936, 0.9981], ["Ga", 0.6663, 0.3275, 0.0011], ["Ga", 0.8347, 0.662, 0.999], ["Ga", 0.826, 0.1591, 0.0025], ["N", 0.1668, 0.6669, 0.0136], ["N", 0.3321, 0.9949, 0.0144], ["N", 0.1632, 0.1634, 0.0152], ["N", 0.3315, 0.4974, 0.0135], ["N", 0.4976, 0.8285, 0.013], ["N", 0.4988, 0.3299, 0.0138], ["N", 0.6669, 0.6624, 0.0135], ["N", 0.8292, 0.9938, 0.0152], ["N", 0.6589, 0.1592, 0.0147], ["N", 0.8327, 0.4954, 0.014], ["N", 0.9963, 0.8308, 0.0138], ["N", 0.9959, 0.3298, 0.0143], ["Ga", 0.1671, 0.667, 0.0566], ["Ga", 0.3337, 0.9988, 0.057], ["Ga", 0.166, 0.1661, 0.0576], ["Ga", 0.3333, 0.5003, 0.0569], ["Ga", 0.4998, 0.833, 0.0563], ["Ga", 0.5001, 0.3331, 0.0571], ["Ga", 0.6674, 0.6666, 0.0566], ["Ga", 0.8329, 0.9987, 0.0575], ["Ga", 0.6649, 0.1652, 0.0573], ["Ga", 0.8336, 0.4998, 0.0569], ["Ga", 0.9996, 0.833, 0.0567], ["Ga", 0.9995, 0.3334, 0.0572], ["N", 0.0, 0.5, 0.0711], ["N", 0.1667, 0.8333, 0.0711], ["N", 0.0, 0.0, 0.0711], ["N", 0.1667, 0.3333, 0.0711], ["N", 0.3333, 0.6667, 0.0711], ["N", 0.3333, 0.1667, 0.0711], ["N", 0.5, 0.5, 0.0711], ["N", 0.6667, 0.8333, 0.0711], ["N", 0.5, 0.0, 0.0711], ["N", 0.6667, 0.3333, 0.0711], ["N", 0.8333, 0.6667, 0.0711], ["N", 0.8333, 0.1667, 0.0711], ["Ga", 0.0, 0.5, 0.1141], ["Ga", 0.1667, 0.8333, 0.1141], ["Ga", 0.0, 0.0, 0.1141], ["Ga", 0.1667, 0.3333, 0.1141], ["Ga", 0.3333, 0.6667, 0.1141], ["Ga", 0.3333, 0.1667, 0.1141], ["Ga", 0.5, 0.5, 0.1141], ["Ga", 0.6667, 0.8333, 0.1141], ["Ga", 0.5, 0.0, 0.1141], ["Ga", 0.6667, 0.3333, 0.1141], ["Ga", 0.8333, 0.6667, 0.1141], ["Ga", 0.8333, 0.1667, 0.1141], ["N", 0.1667, 0.6667, 0.1281], ["N", 0.3333, 1.0, 0.1281], ["N", 0.1667, 0.1667, 0.1281], ["N", 0.3333, 0.5, 0.1281], ["N", 0.5, 0.8333, 0.1281], ["N", 0.5, 0.3333, 0.1281], ["N", 0.6667, 0.6667, 0.1281], ["N", 0.8333, 1.0, 0.1281], ["N", 0.6667, 0.1667, 0.1281], ["N", 0.8333, 0.5, 0.1281], ["N", 0.0, 0.8333, 0.1281], ["N", 1.0, 0.3333, 0.1281], ["Ga", 0.1667, 0.6667, 0.1711], ["Ga", 0.3333, 1.0, 0.1711], ["Ga", 0.1667, 0.1667, 0.1711], ["Ga", 0.3333, 0.5, 0.1711], ["Ga", 0.5, 0.8333, 0.1711], ["Ga", 0.5, 0.3333, 0.1711], ["Ga", 0.6667, 0.6667, 0.1711], ["Ga", 0.8333, 1.0, 0.1711], ["Ga", 0.6667, 0.1667, 0.1711], ["Ga", 0.8333, 0.5, 0.1711], ["Ga", 0.0, 0.8333, 0.1711], ["Ga", 1.0, 0.3333, 0.1711], ["N", 0.0, 0.5, 0.1852], ["N", 0.1667, 0.8333, 0.1852], ["N", 0.0, 0.0, 0.1852], ["N", 0.1667, 0.3333, 0.1852], ["N", 0.3333, 0.6667, 0.1852], ["N", 0.3333, 0.1667, 0.1852], ["N", 0.5, 0.5, 0.1852], ["N", 0.6667, 0.8333, 0.1852], ["N", 0.5, 0.0, 0.1852], ["N", 0.6667, 0.3333, 0.1852], ["N", 0.8333, 0.6667, 0.1852], ["N", 0.8333, 0.1667, 0.1852], ["Ga", 0.0, 0.5, 0.2281], ["Ga", 0.1667, 0.8333, 0.2281], ["Ga", 0.0, 0.0, 0.2281], ["Ga", 0.1667, 0.3333, 0.2281], ["Ga", 0.3333, 0.6667, 0.2281], ["Ga", 0.3333, 0.1667, 0.2281], ["Ga", 0.5, 0.5, 0.2281], ["Ga", 0.6667, 0.8333, 0.2281], ["Ga", 0.5, 0.0, 0.2281], ["Ga", 0.6667, 0.3333, 0.2281], ["Ga", 0.8333, 0.6667, 0.2281], ["Ga", 0.8333, 0.1667, 0.2281], ["N", 0.1667, 0.6667, 0.2422], ["N", 0.3333, 1.0, 0.2422], ["N", 0.1667, 0.1667, 0.2422], ["N", 0.3333, 0.5, 0.2422], ["N", 0.5, 0.8333, 0.2422], ["N", 0.5, 0.3333, 0.2422], ["N", 0.6667, 0.6667, 0.2422], ["N", 0.8333, 1.0, 0.2422], ["N", 0.6667, 0.1667, 0.2422], ["N", 0.8333, 0.5, 0.2422], ["N", 0.0, 0.8333, 0.2422], ["N", 1.0, 0.3333, 0.2422], ["H", 0.3333, 1.0, 0.2646], ["H", 0.1667, 0.1667, 0.2646], ["H", 0.3333, 0.5, 0.2646], ["H", 0.5, 0.8333, 0.2646], ["H", 0.6667, 0.6667, 0.2646], ["H", 0.6667, 0.1667, 0.2646], ["H", 0.8333, 0.5, 0.2646], ["H", 0.0, 0.8333, 0.2646], ["H", 1.0, 0.3333, 0.2646], ["Lu", 0.5687, 0.9442, 0.8101], ["O", 0.1776, 0.8527, 0.6567], ["O", 0.4966, 0.6424, 0.9066], ["O", 0.3354, 0.1821, 0.6569], ["O", 0.4346, 0.9851, 0.8373], ["Lu", 0.5124, 0.0269, 0.7461], ["Lu", 0.8399, 0.4738, 0.9333], ["O", 0.3182, 0.1471, 0.9621], ["O", 0.8309, 0.6391, 0.9584], ["O", 0.0082, 0.0117, 0.6561], ["O", 0.9948, 0.0189, 0.9603], ["O", 0.6647, 0.1441, 0.7803], ["Tb", 0.3518, 0.6213, 0.866], ["O", 0.1772, 0.8966, 0.8944], ["O", 0.3009, 0.2321, 0.7664], ["Tb", 0.6751, 0.6535, 0.9327], ["Tb", 0.774, 0.95, 0.7488], ["O", 0.9741, 0.0356, 0.7813], ["O", 0.1175, 0.861, 0.8248], ["O", 0.1825, 0.9617, 0.7138], ["O", 0.4963, 0.7419, 0.8303], ["O", 0.3514, 0.8453, 0.7096], ["Tb", 0.4011, 0.9681, 0.8826], ["Tb", 0.8416, 0.3281, 0.7528], ["O", 0.4981, 0.2659, 0.8235], ["Lu", 0.3455, 0.0325, 0.6833], ["O", 0.0278, 0.6815, 0.7057], ["Tb", 0.1701, 0.773, 0.7446], ["O", 0.4097, 0.4687, 0.7218], ["O", 0.5021, 0.1825, 0.7154], ["O", 0.9751, 0.2427, 0.7567], ["Lu", 0.9749, 0.1849, 0.9378], ["Tb", 0.1659, 0.231, 0.873], ["Lu", 0.0046, 0.8584, 0.6843], ["O", 0.7081, 0.5406, 0.7159], ["Lu", 0.9414, 0.8619, 0.8058], ["O", 0.0145, 0.5173, 0.9595], ["Tb", 0.6319, 0.6509, 0.8213], ["O", 0.6854, 0.3949, 0.7657], ["O", 0.8439, 0.8103, 0.8526], ["Lu", 0.3537, 0.3431, 0.8104], ["O", 0.5056, 0.0158, 0.6576], ["Lu", 0.9599, 0.1945, 0.8067], ["O", 0.3372, 0.762, 0.8994], ["O", 0.3297, 0.9538, 0.7723], ["Lu", 0.5067, 0.3569, 0.742], ["O", 0.2622, 0.5984, 0.7584], ["O", 0.5098, 0.177, 0.9019], ["Lu", 0.4829, 0.6592, 0.754], ["Lu", 0.6805, 0.1938, 0.6816], ["Lu", 0.3094, 0.0406, 0.8126], ["O", 0.6835, 0.3555, 0.6564], ["Lu", 0.1116, 0.05, 0.7452], ["O", 0.1375, 0.3212, 0.6563], ["Tb", 0.8227, 0.6253, 0.7594], ["O", 0.9222, 0.9565, 0.7153], ["O", 0.9682, 0.2093, 0.8552], ["O", 0.9898, 0.5615, 0.7637], ["O", 0.68, 0.0452, 0.7151], ["O", 0.8717, 0.2944, 0.9127], ["Lu", 0.4829, 0.299, 0.9382], ["O", 0.0213, 0.8311, 0.7639], ["Lu", 0.5557, 0.3507, 0.8707], ["Tb", 0.1175, 0.5462, 0.8], ["Tb", 0.9657, 0.145, 0.6839], ["O", 0.4924, 0.978, 0.957], ["Tb", 0.813, 0.99, 0.8694], ["O", 0.1522, 0.3263, 0.9607], ["Tb", 0.3124, 0.4662, 0.9312], ["O", 0.6757, 0.8225, 0.6568], ["O", 0.8022, 0.132, 0.9629], ["O", 0.459, 0.4752, 0.8494], ["Tb", 0.162, 0.6967, 0.9317], ["O", 0.6551, 0.4701, 0.91], ["O", 0.1535, 0.2251, 0.7135], ["O", 0.8515, 0.3445, 0.7064], ["O", 0.0107, 0.5244, 0.6551], ["O", 0.1552, 0.8474, 0.9592], ["O", 0.1794, 0.3813, 0.8022], ["Tb", 0.2016, 0.3709, 0.7507], ["O", 0.3201, 0.2785, 0.9084], ["Tb", 0.1498, 0.0131, 0.933], ["O", 0.8142, 0.1553, 0.6553], ["Tb", 0.9612, 0.4015, 0.8696], ["O", 0.7358, 0.7668, 0.7775], ["Lu", 0.7185, 0.3673, 0.8117], ["O", 0.5502, 0.8695, 0.7665], ["O", 0.6651, 0.3112, 0.9597], ["Tb", 0.6655, 0.1432, 0.9304], ["O", 0.2086, 0.1534, 0.833], ["O", 0.0028, 0.0685, 0.9014], ["O", 0.1851, 0.4318, 0.8904], ["O", 0.9866, 0.5918, 0.8994], ["O", 0.4958, 0.4859, 0.9587], ["Lu", 0.6474, 0.6453, 0.6837], ["Lu", 0.5044, 0.8153, 0.9327], ["O", 0.5003, 0.511, 0.7821], ["Tb", 0.0198, 0.7433, 0.8634], ["O", 0.6585, 0.8082, 0.9591], ["Lu", 0.8491, 0.511, 0.6837], ["O", 0.6295, 0.9759, 0.8976], ["O", 0.4963, 0.503, 0.6557], ["O", 0.7545, 0.3878, 0.8583], ["O", 0.6109, 0.7614, 0.7171], ["O", 0.3592, 0.6868, 0.6573], ["O", 0.8043, 0.6011, 0.8103], ["O", 0.1368, 0.6017, 0.8467], ["Lu", 0.1843, 0.6821, 0.6762], ["O", 0.7703, 0.0035, 0.8234], ["Tb", 0.5362, 0.8576, 0.6839], ["Tb", 0.3152, 0.346, 0.6792], ["O", 0.3227, 0.6539, 0.957], ["O", 0.8365, 0.6804, 0.659], ["O", 0.9136, 0.3635, 0.8096]]}, "structure_after_r2scan": {"lattice_angstrom": [[9.567, 5.524, 0.0], [-9.567, 5.524, 0.0], [0.0, 0.0, 45.537]], "sites_fractional": [["Ga", 0.0006, 0.5028, 0.6159], ["Ga", 0.1693, 0.8385, 0.6151], ["Ga", 0.0033, 0.005, 0.6148], ["Ga", 0.1623, 0.335, 0.6149], ["Ga", 0.3411, 0.6704, 0.6169], ["Ga", 0.3352, 0.1703, 0.6148], ["Ga", 0.5014, 0.5025, 0.6148], ["Ga", 0.6716, 0.8342, 0.6184], ["Ga", 0.5031, 0.0046, 0.6164], ["Ga", 0.6691, 0.3399, 0.6167], ["Ga", 0.8328, 0.6693, 0.618], ["Ga", 0.8304, 0.1679, 0.6146], ["N", 0.1722, 0.6711, 0.6028], ["N", 0.3364, 0.003, 0.6019], ["N", 0.1693, 0.171, 0.601], ["N", 0.3328, 0.5019, 0.6019], ["N", 0.5064, 0.8387, 0.6031], ["N", 0.5025, 0.3363, 0.6016], ["N", 0.6692, 0.6693, 0.6023], ["N", 0.8337, 0.001, 0.602], ["N", 0.6652, 0.1712, 0.6018], ["N", 0.8353, 0.5061, 0.6023], ["N", 0.9998, 0.8341, 0.6026], ["N", 0.997, 0.3357, 0.6014], ["Ga", 0.1678, 0.6671, 0.5596], ["Ga", 0.3341, 0.0006, 0.559], ["Ga", 0.1671, 0.1673, 0.5587], ["Ga", 0.3331, 0.5003, 0.5591], ["Ga", 0.5013, 0.8342, 0.5598], ["Ga", 0.5008, 0.3338, 0.559], ["Ga", 0.6677, 0.6675, 0.5595], ["Ga", 0.8328, 0.9995, 0.5593], ["Ga", 0.6661, 0.1675, 0.5592], ["Ga", 0.8334, 0.5011, 0.5595], ["Ga", 0.9994, 0.8327, 0.5594], ["Ga", 0.9995, 0.3337, 0.5588], ["N", 0.0, 0.5, 0.5451], ["N", 0.1667, 0.8333, 0.5451], ["N", 0.0, 0.0, 0.5451], ["N", 0.1667, 0.3333, 0.5451], ["N", 0.3333, 0.6667, 0.5451], ["N", 0.3333, 0.1667, 0.5451], ["N", 0.5, 0.5, 0.5451], ["N", 0.6667, 0.8333, 0.5451], ["N", 0.5, 0.0, 0.5451], ["N", 0.6667, 0.3333, 0.5451], ["N", 0.8333, 0.6667, 0.5451], ["N", 0.8333, 0.1667, 0.5451], ["Ga", 0.0, 0.5, 0.5021], ["Ga", 0.1667, 0.8333, 0.5021], ["Ga", 0.0, 0.0, 0.5021], ["Ga", 0.1667, 0.3333, 0.5021], ["Ga", 0.3333, 0.6667, 0.5021], ["Ga", 0.3333, 0.1667, 0.5021], ["Ga", 0.5, 0.5, 0.5021], ["Ga", 0.6667, 0.8333, 0.5021], ["Ga", 0.5, 0.0, 0.5021], ["Ga", 0.6667, 0.3333, 0.5021], ["Ga", 0.8333, 0.6667, 0.5021], ["Ga", 0.8333, 0.1667, 0.5021], ["N", 0.1667, 0.6667, 0.488], ["N", 0.3333, 1.0, 0.488], ["N", 0.1667, 0.1667, 0.488], ["N", 0.3333, 0.5, 0.488], ["N", 0.5, 0.8333, 0.488], ["N", 0.5, 0.3333, 0.488], ["N", 0.6667, 0.6667, 0.488], ["N", 0.8333, 1.0, 0.488], ["N", 0.6667, 0.1667, 0.488], ["N", 0.8333, 0.5, 0.488], ["N", 0.0, 0.8333, 0.488], ["N", 1.0, 0.3333, 0.488], ["Ga", 0.1667, 0.6667, 0.445], ["Ga", 0.3333, 1.0, 0.445], ["Ga", 0.1667, 0.1667, 0.445], ["Ga", 0.3333, 0.5, 0.445], ["Ga", 0.5, 0.8333, 0.445], ["Ga", 0.5, 0.3333, 0.445], ["Ga", 0.6667, 0.6667, 0.445], ["Ga", 0.8333, 1.0, 0.445], ["Ga", 0.6667, 0.1667, 0.445], ["Ga", 0.8333, 0.5, 0.445], ["Ga", 0.0, 0.8333, 0.445], ["Ga", 1.0, 0.3333, 0.445], ["N", 0.0, 0.5, 0.431], ["N", 0.1667, 0.8333, 0.431], ["N", 0.0, 0.0, 0.431], ["N", 0.1667, 0.3333, 0.431], ["N", 0.3333, 0.6667, 0.431], ["N", 0.3333, 0.1667, 0.431], ["N", 0.5, 0.5, 0.431], ["N", 0.6667, 0.8333, 0.431], ["N", 0.5, 0.0, 0.431], ["N", 0.6667, 0.3333, 0.431], ["N", 0.8333, 0.6667, 0.431], ["N", 0.8333, 0.1667, 0.431], ["Ga", 0.0, 0.5, 0.388], ["Ga", 0.1667, 0.8333, 0.388], ["Ga", 0.0, 0.0, 0.388], ["Ga", 0.1667, 0.3333, 0.388], ["Ga", 0.3333, 0.6667, 0.388], ["Ga", 0.3333, 0.1667, 0.388], ["Ga", 0.5, 0.5, 0.388], ["Ga", 0.6667, 0.8333, 0.388], ["Ga", 0.5, 0.0, 0.388], ["Ga", 0.6667, 0.3333, 0.388], ["Ga", 0.8333, 0.6667, 0.388], ["Ga", 0.8333, 0.1667, 0.388], ["N", 0.1667, 0.6667, 0.374], ["N", 0.3333, 1.0, 0.374], ["N", 0.1667, 0.1667, 0.374], ["N", 0.3333, 0.5, 0.374], ["N", 0.5, 0.8333, 0.374], ["N", 0.5, 0.3333, 0.374], ["N", 0.6667, 0.6667, 0.374], ["N", 0.8333, 1.0, 0.374], ["N", 0.6667, 0.1667, 0.374], ["N", 0.8333, 0.5, 0.374], ["N", 0.0, 0.8333, 0.374], ["N", 1.0, 0.3333, 0.374], ["H", 0.3333, 1.0, 0.3516], ["H", 0.1667, 0.1667, 0.3516], ["H", 0.3333, 0.5, 0.3516], ["H", 0.5, 0.8333, 0.3516], ["H", 0.6667, 0.6667, 0.3516], ["H", 0.6667, 0.1667, 0.3516], ["H", 0.8333, 0.5, 0.3516], ["H", 0.0, 0.8333, 0.3516], ["H", 1.0, 0.3333, 0.3516], ["Ga", 0.0038, 0.4996, 0.9996], ["Ga", 0.1651, 0.8341, 0.9992], ["Ga", 0.9963, 0.9988, 0.9996], ["Ga", 0.165, 0.3293, 0.0009], ["Ga", 0.3319, 0.664, 0.9986], ["Ga", 0.3284, 0.1605, 0.0022], ["Ga", 0.5007, 0.4986, 0.0006], ["Ga", 0.668, 0.8314, 0.9995], ["Ga", 0.4965, 0.9934, 0.998], ["Ga", 0.6674, 0.3277, 0.0016], ["Ga", 0.8365, 0.6627, 0.9996], ["Ga", 0.8277, 0.1596, 0.0024], ["N", 0.1689, 0.6682, 0.0135], ["N", 0.3335, 0.9958, 0.0141], ["N", 0.1638, 0.1638, 0.0151], ["N", 0.3331, 0.4986, 0.0134], ["N", 0.4989, 0.8288, 0.0132], ["N", 0.4997, 0.3308, 0.0138], ["N", 0.6685, 0.6637, 0.0136], ["N", 0.8307, 0.9946, 0.0151], ["N", 0.6602, 0.1592, 0.0147], ["N", 0.8344, 0.4955, 0.0142], ["N", 0.9987, 0.8324, 0.0136], ["N", 0.998, 0.3304, 0.0141], ["Ga", 0.1674, 0.6675, 0.0565], ["Ga", 0.3337, 0.9988, 0.0568], ["Ga", 0.1657, 0.1661, 0.0574], ["Ga", 0.3333, 0.5004, 0.0567], ["Ga", 0.4999, 0.833, 0.0562], ["Ga", 0.5001, 0.3333, 0.057], ["Ga", 0.6674, 0.6668, 0.0566], ["Ga", 0.8331, 0.9987, 0.0573], ["Ga", 0.6651, 0.165, 0.0572], ["Ga", 0.8339, 0.4999, 0.0569], ["Ga", 0.9999, 0.8335, 0.0565], ["Ga", 0.9998, 0.3335, 0.057], ["N", 0.0, 0.5, 0.0711], ["N", 0.1667, 0.8333, 0.0711], ["N", 0.0, 0.0, 0.0711], ["N", 0.1667, 0.3333, 0.0711], ["N", 0.3333, 0.6667, 0.0711], ["N", 0.3333, 0.1667, 0.0711], ["N", 0.5, 0.5, 0.0711], ["N", 0.6667, 0.8333, 0.0711], ["N", 0.5, 0.0, 0.0711], ["N", 0.6667, 0.3333, 0.0711], ["N", 0.8333, 0.6667, 0.0711], ["N", 0.8333, 0.1667, 0.0711], ["Ga", 0.0, 0.5, 0.1141], ["Ga", 0.1667, 0.8333, 0.1141], ["Ga", 0.0, 0.0, 0.1141], ["Ga", 0.1667, 0.3333, 0.1141], ["Ga", 0.3333, 0.6667, 0.1141], ["Ga", 0.3333, 0.1667, 0.1141], ["Ga", 0.5, 0.5, 0.1141], ["Ga", 0.6667, 0.8333, 0.1141], ["Ga", 0.5, 0.0, 0.1141], ["Ga", 0.6667, 0.3333, 0.1141], ["Ga", 0.8333, 0.6667, 0.1141], ["Ga", 0.8333, 0.1667, 0.1141], ["N", 0.1667, 0.6667, 0.1281], ["N", 0.3333, 1.0, 0.1281], ["N", 0.1667, 0.1667, 0.1281], ["N", 0.3333, 0.5, 0.1281], ["N", 0.5, 0.8333, 0.1281], ["N", 0.5, 0.3333, 0.1281], ["N", 0.6667, 0.6667, 0.1281], ["N", 0.8333, 1.0, 0.1281], ["N", 0.6667, 0.1667, 0.1281], ["N", 0.8333, 0.5, 0.1281], ["N", 0.0, 0.8333, 0.1281], ["N", 1.0, 0.3333, 0.1281], ["Ga", 0.1667, 0.6667, 0.1711], ["Ga", 0.3333, 1.0, 0.1711], ["Ga", 0.1667, 0.1667, 0.1711], ["Ga", 0.3333, 0.5, 0.1711], ["Ga", 0.5, 0.8333, 0.1711], ["Ga", 0.5, 0.3333, 0.1711], ["Ga", 0.6667, 0.6667, 0.1711], ["Ga", 0.8333, 1.0, 0.1711], ["Ga", 0.6667, 0.1667, 0.1711], ["Ga", 0.8333, 0.5, 0.1711], ["Ga", 0.0, 0.8333, 0.1711], ["Ga", 1.0, 0.3333, 0.1711], ["N", 0.0, 0.5, 0.1852], ["N", 0.1667, 0.8333, 0.1852], ["N", 0.0, 0.0, 0.1852], ["N", 0.1667, 0.3333, 0.1852], ["N", 0.3333, 0.6667, 0.1852], ["N", 0.3333, 0.1667, 0.1852], ["N", 0.5, 0.5, 0.1852], ["N", 0.6667, 0.8333, 0.1852], ["N", 0.5, 0.0, 0.1852], ["N", 0.6667, 0.3333, 0.1852], ["N", 0.8333, 0.6667, 0.1852], ["N", 0.8333, 0.1667, 0.1852], ["Ga", 0.0, 0.5, 0.2281], ["Ga", 0.1667, 0.8333, 0.2281], ["Ga", 0.0, 0.0, 0.2281], ["Ga", 0.1667, 0.3333, 0.2281], ["Ga", 0.3333, 0.6667, 0.2281], ["Ga", 0.3333, 0.1667, 0.2281], ["Ga", 0.5, 0.5, 0.2281], ["Ga", 0.6667, 0.8333, 0.2281], ["Ga", 0.5, 0.0, 0.2281], ["Ga", 0.6667, 0.3333, 0.2281], ["Ga", 0.8333, 0.6667, 0.2281], ["Ga", 0.8333, 0.1667, 0.2281], ["N", 0.1667, 0.6667, 0.2422], ["N", 0.3333, 1.0, 0.2422], ["N", 0.1667, 0.1667, 0.2422], ["N", 0.3333, 0.5, 0.2422], ["N", 0.5, 0.8333, 0.2422], ["N", 0.5, 0.3333, 0.2422], ["N", 0.6667, 0.6667, 0.2422], ["N", 0.8333, 1.0, 0.2422], ["N", 0.6667, 0.1667, 0.2422], ["N", 0.8333, 0.5, 0.2422], ["N", 0.0, 0.8333, 0.2422], ["N", 1.0, 0.3333, 0.2422], ["H", 0.3333, 1.0, 0.2646], ["H", 0.1667, 0.1667, 0.2646], ["H", 0.3333, 0.5, 0.2646], ["H", 0.5, 0.8333, 0.2646], ["H", 0.6667, 0.6667, 0.2646], ["H", 0.6667, 0.1667, 0.2646], ["H", 0.8333, 0.5, 0.2646], ["H", 0.0, 0.8333, 0.2646], ["H", 1.0, 0.3333, 0.2646], ["Lu", 0.5924, 0.9572, 0.8125], ["O", 0.1768, 0.8524, 0.6566], ["O", 0.5104, 0.6498, 0.9051], ["O", 0.3352, 0.171, 0.6554], ["O", 0.4365, 0.9797, 0.8352], ["Lu", 0.5304, 0.0524, 0.7487], ["Lu", 0.8434, 0.4742, 0.9342], ["O", 0.3178, 0.1532, 0.9622], ["O", 0.8345, 0.6391, 0.9594], ["O", 0.0115, 0.012, 0.6549], ["O", 0.9963, 0.02, 0.9596], ["O", 0.6799, 0.1579, 0.7845], ["Tb", 0.3419, 0.6128, 0.8612], ["O", 0.1821, 0.8953, 0.894], ["O", 0.3019, 0.2418, 0.7651], ["Tb", 0.6827, 0.6581, 0.9327], ["Tb", 0.7724, 0.9436, 0.7464], ["O", 0.9594, 0.0667, 0.7746], ["O", 0.1146, 0.8686, 0.8236], ["O", 0.1795, 0.9706, 0.7132], ["O", 0.4883, 0.7307, 0.8217], ["O", 0.3458, 0.847, 0.7097], ["Tb", 0.4049, 0.967, 0.8816], ["Tb", 0.8664, 0.3497, 0.7561], ["O", 0.4691, 0.2502, 0.8263], ["Lu", 0.3463, 0.0284, 0.6842], ["O", 0.029, 0.6867, 0.7064], ["Tb", 0.1708, 0.7877, 0.7457], ["O", 0.43, 0.4675, 0.7155], ["O", 0.5065, 0.1872, 0.7146], ["O", 0.0531, 0.3479, 0.7709], ["Lu", 0.9832, 0.1956, 0.9375], ["Tb", 0.1713, 0.2486, 0.8705], ["Lu", 0.0005, 0.8574, 0.6838], ["O", 0.7171, 0.5502, 0.719], ["Lu", 0.9615, 0.9214, 0.8079], ["O", 0.0209, 0.5193, 0.9596], ["Tb", 0.6563, 0.6666, 0.8276], ["O", 0.6919, 0.3927, 0.767], ["O", 0.8517, 0.8157, 0.8538], ["Lu", 0.3567, 0.3514, 0.8107], ["O", 0.5078, 0.0157, 0.6582], ["Lu", 0.9815, 0.2133, 0.8109], ["O", 0.3418, 0.7589, 0.8977], ["O", 0.3377, 0.9739, 0.7702], ["Lu", 0.5232, 0.369, 0.7418], ["O", 0.2797, 0.6156, 0.7607], ["O", 0.5006, 0.1696, 0.9038], ["Lu", 0.497, 0.6859, 0.7644], ["Lu", 0.6832, 0.1962, 0.6824], ["Lu", 0.3076, 0.037, 0.8114], ["O", 0.6872, 0.3572, 0.657], ["Lu", 0.1134, 0.0645, 0.7443], ["O", 0.1397, 0.3194, 0.6551], ["Tb", 0.8247, 0.6323, 0.766], ["O", 0.9225, 0.9609, 0.7127], ["O", 0.9608, 0.2113, 0.8589], ["O", 0.9981, 0.5815, 0.7665], ["O", 0.6827, 0.047, 0.7158], ["O", 0.8753, 0.2985, 0.9136], ["Lu", 0.4857, 0.3029, 0.939], ["O", 0.0231, 0.8564, 0.7659], ["Lu", 0.5447, 0.3487, 0.8734], ["Tb", 0.1264, 0.5484, 0.8013], ["Tb", 0.9643, 0.1444, 0.6817], ["O", 0.4961, 0.9762, 0.9572], ["Tb", 0.8243, 0.9957, 0.8731], ["O", 0.1627, 0.3309, 0.9602], ["Tb", 0.3211, 0.4757, 0.9298], ["O", 0.6697, 0.8161, 0.6588], ["O", 0.8088, 0.1364, 0.9628], ["O", 0.4743, 0.4827, 0.849], ["Tb", 0.1662, 0.6983, 0.9305], ["O", 0.6597, 0.4697, 0.9108], ["O", 0.1421, 0.2409, 0.7137], ["O", 0.8526, 0.3458, 0.7088], ["O", 0.0073, 0.5251, 0.6558], ["O", 0.1597, 0.8493, 0.9587], ["O", 0.2065, 0.4143, 0.8255], ["Tb", 0.2437, 0.4016, 0.747], ["O", 0.3415, 0.2964, 0.9044], ["Tb", 0.155, 0.0157, 0.9323], ["O", 0.8119, 0.1572, 0.6546], ["Tb", 0.9544, 0.4059, 0.8694], ["O", 0.7397, 0.7757, 0.7825], ["Lu", 0.7032, 0.3443, 0.8141], ["O", 0.565, 0.8971, 0.7681], ["O", 0.6651, 0.3111, 0.9603], ["Tb", 0.6665, 0.1451, 0.9302], ["O", 0.1509, 0.1376, 0.8239], ["O", 0.0214, 0.082, 0.9013], ["O", 0.1842, 0.4372, 0.8911], ["O", 0.9819, 0.5933, 0.8997], ["O", 0.5015, 0.4913, 0.9588], ["Lu", 0.6279, 0.6312, 0.6873], ["Lu", 0.5088, 0.8165, 0.9316], ["O", 0.4898, 0.4981, 0.7783], ["Tb", 0.0263, 0.7456, 0.8624], ["O", 0.6611, 0.8115, 0.9592], ["Lu", 0.8479, 0.5138, 0.6859], ["O", 0.6316, 0.9783, 0.8966], ["O", 0.4929, 0.498, 0.655], ["O", 0.7328, 0.3572, 0.8605], ["O", 0.596, 0.7536, 0.7212], ["O", 0.3561, 0.6864, 0.6577], ["O", 0.7788, 0.5714, 0.8133], ["O", 0.1353, 0.6201, 0.8475], ["Lu", 0.1821, 0.6827, 0.677], ["O", 0.7959, 0.0011, 0.8251], ["Tb", 0.5315, 0.8549, 0.6859], ["Tb", 0.3143, 0.3319, 0.6776], ["O", 0.3284, 0.6582, 0.9566], ["O", 0.8289, 0.6754, 0.6601], ["O", 0.9153, 0.3722, 0.8156]]}, "definitions": "The barrier for holes is the channel's valence edge less the insulator's, and that for electrons is the insulator's conduction edge less the channel's. By our own rule, the glass's valence edge passes over one filled level for every 20 anions, which in oxides usually puts it 0.2 to 0.7 eV under the highest, and with nitrogen can put it further. Its conduction edge passes over up to as many empty levels that are spread over fewer than ten atoms.", "run_times": ["r²SCAN and HSE06 on the channel's crystal in our DFT code (4 atoms): 11 s on 16 vCPUs (Intel Xeon).", "melt, quench and vibrations of the glass with PET-MAD, 6 runs (100 atoms): 1,041 to 2,554 s each on 4 vCPUs (AMD EPYC).", "r²SCAN relaxation of the glass in our DFT code, 6 runs (100 atoms): 253 to 709 s each on 16 vCPUs (Intel Xeon).", "levels of the glass in our DFT code, once with HSE06 and twice with dielectric-dependent PBE0, 6 runs (100 atoms): 587 to 785 s each on 16 vCPUs (Intel Xeon).", "melt and quench of the insulator on the channel with PET-MAD, 10 runs (282 atoms): 692 to 1,531 s each on 16 vCPUs (AMD EPYC, Intel Xeon).", "r²SCAN relaxation of the stack in our DFT code, 10 runs (372 atoms): 395 to 1,055 s each on 16 vCPUs (Intel Xeon)."]}